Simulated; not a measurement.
{"formula": "Er3Fe2Ge3", "space_group": "Cmcm", "property": "electric field gradients and quadrupole couplings", "method": {"name": "r²SCAN", "program": "our DFT code", "known_error": "In our tests on 74 crystals, none a known magnet or with a U, 83 quadrupole couplings lay typically 10% from the measured ones, but small ones can be far off, and in four salts with nearly degenerate d orbitals Fe's Mössbauer splittings were mostly 1.6 to 3 times too large."}, "notes": ["The gradients are for atoms at rest. Vzz is the tensor's principal value of largest size. A coupling is the size of eQVzz/h, for the isotope's tabulated quadrupole moment Q (Stone, IAEA, INDC(NDS)-0833, 2021). A site's number counts its element's sites in the structure's order.", "The gradients are those of the magnetic state, whose order, uneven filling of the orbitals or slight distortion can give a site a gradient or an asymmetry that the structure's symmetry forbids. Where it makes a site's atoms differ, the largest is given. An NQR line leaves out the hyperfine field of that order, which would split it.", "In our tests on five metals of lanthanides with 4f in the core, each relaxed in both codes, our DFT code's and VASP's gradients at atoms other than the lanthanide and Pt differed by up to a quarter, and small ones and their asymmetries by more.", "Any hyperfine field from the 4f moments of Er is left out.", "The remaining notes are on the crystal's structure and ground state.", "Er is calculated as trivalent, with its 4f electrons held in the core, so their moment and levels are left out. Its PAW file is pslibrary's, regenerated with an added f projector that was set by agreement with VASP.", "r²SCAN puts the magnetic metals Cr, Fe and Co too low in energy beside many of their compounds, so one that has been made can seem unstable, most of all where that element is among its competing phases.", "r²SCAN can give a metal moments that are too large, or that the real one lacks, and can choose the wrong order."], "caution": "Some of these results are doubtful; see the notes after them.", "values": {"sites": {"Er1": {"Vzz_1e21_V_per_m2": null}, "Er2": {"Vzz_1e21_V_per_m2": null}, "Fe": {"Vzz_1e21_V_per_m2": 4.22, "asymmetry": 0.42}, "Ge1": {"Vzz_1e21_V_per_m2": -2.84, "asymmetry": 0.1, "Vzz_axis": "at 86° to its shortest bond (to Fe)", "isotope": "73Ge", "quadrupole_coupling_size_MHz": 13.5, "highest_NQR_line_MHz": 2.24}, "Ge2": {"Vzz_1e21_V_per_m2": 9.96, "asymmetry": 0.4, "Vzz_axis": "at 65° to its shortest bond (to Fe)", "isotope": "73Ge", "quadrupole_coupling_size_MHz": 47.2, "highest_NQR_line_MHz": 7.76}}}, "structure": {"cell": {"a": 4.189, "b": 10.553, "c": 13.814}, "sites": [["Er", "4c", 0, 0.1409, 0.25], ["Er", "8f", 0, 0.4207, 0.1113], ["Fe", "8f", 0, 0.2856, 0.5883], ["Ge", "4c", 0, 0.8387, 0.25], ["Ge", "8f", 0, 0.1192, 0.0421]], "relaxed_in": "r²SCAN", "starting_structure": "a calculated one from the Materials Project"}, "ground_state": {"method": "r²SCAN", "program": "our DFT code", "energy_above_hull_meV_per_atom": 59, "magnetic_order_without_4f_moments": "antiferromagnetic"}, "notes_on_the_results": {"notes": ["In 10²¹ V/m², Vzz comes out as −12.0 (asymmetry 0.14) at Er1 and −4.5 (asymmetry 0.05) at Er2. That isn't given as a value, since the 4f electrons are frozen as a round shell, which leaves out their own gradient.", "By Löwdin's projections, Ge1's p orbital along the axis of Vzz holds 1.14 electrons, and the two across it 1.12 each on average; Ge2's p orbital along the axis of Vzz holds 0.96 electrons, and the two across it 1.15 each on average. These counts move charge from anions to cations, so they compare only between sites with like neighbours, and to about 0.03 electron. In our tests an imbalance of under 0.2 electron followed the gradient poorly.", "At Fe, a coarser mesh of k-points may change the gradient by up to a quarter, or by 0.04 × 10²¹ V/m² where it is small.", "The remaining notes are on the crystal's structure and ground state.", "In its magnetic order, a distortion shifts atoms by up to 0.04 Å, which is averaged out in the structure that is given."]}, "run_times": {"this_property": ["Our DFT code, r²SCAN single point with electric field gradients, 2 runs (32 atoms, spin-polarised): 3.4 min (108 k-points) and 7.7 min (160 k-points) on 16 vCPUs (AMD EPYC).", "Our DFT code, r²SCAN single point (32 atoms, 144 k-points, spin-polarised): 5.6 min on 16 vCPUs (AMD EPYC).", "Together these used 4.5 vCPU-hours."]}}